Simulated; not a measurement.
{"subject": "A step of wet etching: the Si–N bond of Si(OSiH₃)₂(OH)–NHSiH₃, attacked in water by HF with H₃O⁺, with 3 further water molecules", "context": "The cluster is a free molecule that stands for one site of silicon oxynitride, with no lattice to hold it. The etchant is met in acidified HF. Clusters and etchants are crossed systematically, so this needn't be a workable etch, and one step's rate isn't a film's etch rate.", "cluster_smiles": "O[Si:1](O[SiH3])(O[SiH3])[NH:2][SiH3]", "etchant_smiles": "[FH:3].[OH3+]", "numbered_atoms": "1 is the centre, 2 leaves it, and 3 or an atom like it attacks. Protons on N, O, S and halogens are free to move, so the names are of the starting forms.", "total_charge": 1, "method": {"search": "A learned potential (OrbMol-v2), with a correction for the solvent that we fitted to DFT, searched at random for the complexes, intermediates and saddles, with protons passing directly or by way of the other molecules. It kept only paths on which the named etchant breaks the named bond, though a water may bind the centre too, and which leave the cluster's other bonds whole. So an attack by another of the molecules, on another bond or on a capping group may be faster. Most of that search ran on a quicker network that we taught to copy the potential, which then refined the lowest. All structures are closed shells, so no path by way of radicals, or of the solid's own electrons and holes, was searched.", "structures_and_vibrations": "B3LYP-D4 in PySCF, in a C-PCM continuum of water with SMD's radii (but at least 2 Å for metals), then converged the lowest candidates, followed each saddle downhill to both its ends by relaxations in short steps, and gave the vibrations, by differences of its forces. Its basis is def2-SVP on H to F, and def2-TZVP on heavier atoms without the main groups' f functions, with diffuse functions on N, chalcogens and halogens. Every structure, vibration and energy here is from DFT or beyond. ", "energies": "Final energies are single points by PySCF, in the def2-TZVPD basis with density fitting, in SMD's continuum of water at 25 °C, with SMD18's radii for Br and I and at least 2 Å for each metal. Elements past Kr have def2's scalar-relativistic core potentials, and there is no other relativity, no spin–orbit coupling and no counterpoise correction. The second continuum is C-PCM, with 1.2 times the van der Waals radii (1.32 Å for H, and at least 2.4 Å for metals) and no surface tensions. The values in a vacuum are on the same structures. There most ions with two or more negative charges don't bind their last electrons, which only the basis holds in. CCSD(T) is a composite estimate of its basis limit in a vacuum, with ωB97M-V's solvation energy added: Hartree–Fock in quadruple zeta, MP2's correlation extrapolated from triple and quadruple zeta (both by PySCF), and Psi4's DLPNO-CCSD(T) less its local MP2 in triple zeta, with its normal cut-offs, but for a tight one on pairs and looser ones on triples. The bases are jun-cc-pV(n+d)Z for H, B to F and Al to Cl, cc-pwCVnZ for the d block, and aug-cc-pwCVnZ less its highest diffuse shell for the heavier p block, with core potentials from Cu on. The d block's outer cores and the heavier p block's d shells are correlated, and other cores are frozen. On 14 small reactions of ours, the local approximation was 0.014 eV (0.6% of their mean size) from canonical CCSD(T) on average, and at most 0.04 eV (3%), and bound every complex a little too weakly.", "charges_and_bond_orders": "Charges, Wiberg's bond orders (both in intrinsic atomic orbitals) and frontier levels are ωB97M-V's in SMD. Atoms are numbered by their lines in that point's own structure, and angles are in degrees.", "free_energies": "A free energy adds to each method's energy the zero-point and thermal terms of a rigid rotor and harmonic oscillator, with Grimme's free-rotor entropy for soft modes, at 1 mol/L. Each state is the lowest arrangement that was found for it, with no symmetry number or entropy of conformers, so values are for one bond. Changes of conformer and of hydrogen bonds, the moves of protons away from an intermediate's centre or within the reactants' and products' complexes, and a metal's uptake of water are all taken to be fast.", "barriers_and_rates": "The barrier is the largest rise in free energy along the path, from the separate reactants, their complex, or any intermediate that is reached before that rise's top. B3LYP-D4, with estimated thermal terms, judges which minima off the path are so reached. But where such a minimum seemed deep enough to raise the barrier, and its way in lay within about 30 kJ/mol of that top, ωB97M-V at 25 °C settles it for all methods. Every method's barrier is along the path that is lowest by ωB97M-V, which needn't be its own lowest. Rates are Eyring's, with no tunnelling or recrossing. The continuum is that of pure water at 25 °C at every temperature, which is a rough stand-in for a hot or concentrated bath, and its own entropy is counted in the energy. Bringing molecules together costs a gas's entropy here, so a barrier from the separate reactants probably grows too fast with temperature, by roughly 15 kJ/mol in 100 K, and these rates give no reliable activation energy."}, "known_errors": "These calculations missed their check against measurements, in every method. On 31 measured rates of molecules in water, ωB97M-V's barriers are 13 kJ/mol (17%) off on average, which is over a hundredfold in rate. It orders 49 of 53 clearly different pairs of molecules' rates rightly, but its differences are about as far off as the measured ones are large. Against 19 etch rates of Si, Ge and their compounds, each taken as one site's barrier, it's 27 kJ/mol (30%) off, and orders only 16 of 21 clear pairs rightly, so it doesn't predict selectivities. Its 22 activation energies are 30 kJ/mol (51%) too low on average. No molecule tested an oxidation, fluoride's attack on Si, or any bond of Si or Ge but Si–O, and nothing tested HfO₂, ZrO₂, a low-k film or any III–V compound but AlN. For Si–N bonds, ωB97M-V's barriers are 38 kJ/mol (40%) too low on average against six etch rates of silicon nitride, and they wrongly make it faster than silica in dilute HF. In our own tests, three new searches in place of the one, with an earlier and less thorough way of following them up, moved 102 barriers by 4 kJ/mol (6%) on average, 13 of them by over 10, and by at most 26. Converging and vibrating the structures again in a triple-zeta basis on every atom moved 21 smaller cases' barriers by 1.2 kJ/mol (1.4%) on average, and by at most 4. The forces leave out the grid's response. Adding it, on a finer grid, moved 34 structures' free energies by 0.3 kJ/mol on average (0.4% of a typical barrier), and by at most 3.", "separate_reactants": {"about": "The zero of every level is the cluster alone at 1 mol/L, and the etchant together with its waters at 1 mol/L, each in the continuum. That leaves out the coming together of HF and H₃O⁺ from a dilute bath, whose free energy is +21 kJ/mol by ωB97M-V at 1 mol/L, from three waters round each.", "cluster": {"centre": "Si2", "centre's_charge": 1.91, "centre's_neighbours": [{"atoms": "Si2–N3", "group": "NH(Si), which leaves", "length_ang": 1.701, "bond_order": 0.78, "charge": -1.21, "hydrogen_bonds_accepted": 0}, {"atoms": "Si2–O1", "group": "OH", "length_ang": 1.638, "bond_order": 0.76, "charge": -0.9, "hydrogen_bonds_accepted": 0, "angle_from_the_leaving_atom": 113}, {"atoms": "Si2–O5", "group": "O(Si)", "length_ang": 1.63, "bond_order": 0.71, "charge": -1.02, "hydrogen_bonds_accepted": 0, "angle_from_the_leaving_atom": 105}, {"atoms": "Si2–O7", "group": "O(Si)", "length_ang": 1.63, "bond_order": 0.72, "charge": -1.02, "hydrogen_bonds_accepted": 0, "angle_from_the_leaving_atom": 114}], "highest_filled_eV": -9.947, "lowest_empty_eV": 0.745}, "etchant_with_its_waters": {"molecules": "HF + H₃O⁺ + 3 H₂O", "highest_filled_eV": -12.274, "imaginary_modes_counted_as_real_per_cm": ["30i"]}}, "mechanism": "associative: the centre takes a new group, and the bond breaks afterwards", "lowest_path_found": [{"point": "the reactants' complex", "molecules": "Si₄H₁₂NO₃⁺ + HF + 4 H₂O", "free_energy_at_25_C_kJ_per_mol": {"ωB97M-V": 15.8, "PBE0-D3(BJ)": 15.2, "r²SCAN-D4": 18.6, "LC-ωPBE-D3(BJ)": 17.4, "ωB97M-V in C-PCM": 9.2}, "energy_without_thermal_terms_by_ωB97M-V_kJ_per_mol": -52.9, "centre": "Si2", "centre's_charge": 1.93, "centre's_neighbours": [{"atoms": "Si2–N7", "group": "NH₂(Si), which leaves", "length_ang": 1.815, "bond_order": 0.56, "charge": -0.98, "hydrogen_bonds_accepted": 0}, {"atoms": "Si2–O1", "group": "OH", "length_ang": 1.607, "bond_order": 0.83, "charge": -0.92, "hydrogen_bonds_accepted": 0, "angle_from_the_leaving_atom": 108}, {"atoms": "Si2–O3", "group": "O(Si)", "length_ang": 1.605, "bond_order": 0.76, "charge": -1.01, "hydrogen_bonds_accepted": 0, "angle_from_the_leaving_atom": 105}, {"atoms": "Si2–O5", "group": "O(Si)", "length_ang": 1.599, "bond_order": 0.78, "charge": -1.0, "hydrogen_bonds_accepted": 0, "angle_from_the_leaving_atom": 105}]}, {"point": "saddle 1", "what": "Between the two ends of its descents, Si2–F9 forms and H25 moves from F9 to O11.", "unstable_mode_per_cm": "171i", "that_mode_mostly_changes": ["Si2–F9", "F9–H25", "O11–H25"], "free_energy_at_25_C_kJ_per_mol": {"ωB97M-V": 27.4, "PBE0-D3(BJ)": 35.0, "r²SCAN-D4": 29.6, "LC-ωPBE-D3(BJ)": 32.1, "ωB97M-V in C-PCM": 23.1}, "energy_without_thermal_terms_by_ωB97M-V_kJ_per_mol": -47.0, "centre": "Si2", "centre's_charge": 1.9, "centre's_neighbours": [{"atoms": "Si2–N7", "group": "NH₂(Si), which leaves", "length_ang": 1.86, "bond_order": 0.52, "charge": -0.94, "hydrogen_bonds_accepted": 0}, {"atoms": "Si2–O1", "group": "OH", "length_ang": 1.613, "bond_order": 0.81, "charge": -0.9, "hydrogen_bonds_accepted": 1, "angle_from_the_leaving_atom": 101}, {"atoms": "Si2–O3", "group": "O(Si)", "length_ang": 1.611, "bond_order": 0.75, "charge": -1.0, "hydrogen_bonds_accepted": 0, "angle_from_the_leaving_atom": 97}, {"atoms": "Si2–O5", "group": "O(Si)", "length_ang": 1.609, "bond_order": 0.76, "charge": -1.0, "hydrogen_bonds_accepted": 0, "angle_from_the_leaving_atom": 97}, {"atoms": "Si2–F9", "group": "F", "length_ang": 2.433, "bond_order": 0.13, "charge": -0.59, "hydrogen_bonds_accepted": 1, "angle_from_the_leaving_atom": 174}], "other_changing_bonds": [{"atoms": "F9–H25", "length_ang": 1.185, "bond_order": 0.37}, {"atoms": "O11–H25", "length_ang": 1.165, "bond_order": 0.46}]}, {"point": "intermediate 1", "what": "an adduct", "molecules": "Si₄H₁₂NO₃F + H₃O⁺ + 3 H₂O", "free_energy_at_25_C_kJ_per_mol": {"ωB97M-V": -14.7, "PBE0-D3(BJ)": -8.7, "r²SCAN-D4": -10.9, "LC-ωPBE-D3(BJ)": -13.1, "ωB97M-V in C-PCM": -6.6}, "energy_without_thermal_terms_by_ωB97M-V_kJ_per_mol": -99.4, "centre": "Si2", "centre's_charge": 1.9, "centre's_neighbours": [{"atoms": "Si2–N7", "group": "NH₂(Si), which leaves", "length_ang": 1.968, "bond_order": 0.43, "charge": -0.93, "hydrogen_bonds_accepted": 0}, {"atoms": "Si2–O1", "group": "OH", "length_ang": 1.669, "bond_order": 0.71, "charge": -0.86, "hydrogen_bonds_accepted": 1, "angle_from_the_leaving_atom": 87}, {"atoms": "Si2–O3", "group": "O(Si)", "length_ang": 1.669, "bond_order": 0.66, "charge": -1.0, "hydrogen_bonds_accepted": 1, "angle_from_the_leaving_atom": 89}, {"atoms": "Si2–O5", "group": "O(Si)", "length_ang": 1.654, "bond_order": 0.68, "charge": -1.01, "hydrogen_bonds_accepted": 0, "angle_from_the_leaving_atom": 86}, {"atoms": "Si2–F9", "group": "F", "length_ang": 1.707, "bond_order": 0.51, "charge": -0.62, "hydrogen_bonds_accepted": 0, "angle_from_the_leaving_atom": 178}]}, {"point": "saddle 2", "what": "Between the two ends of its descents, Si2–N7 breaks.", "unstable_mode_per_cm": "150i", "that_mode_mostly_changes": ["Si2–N7"], "free_energy_at_25_C_kJ_per_mol": {"ωB97M-V": 2.3, "PBE0-D3(BJ)": 11.4, "r²SCAN-D4": 5.7, "LC-ωPBE-D3(BJ)": 11.3, "ωB97M-V in C-PCM": 6.9}, "energy_without_thermal_terms_by_ωB97M-V_kJ_per_mol": -77.7, "centre": "Si2", "centre's_charge": 1.95, "centre's_neighbours": [{"atoms": "Si2–N7", "group": "NH₂(Si), which leaves", "length_ang": 2.514, "bond_order": 0.18, "charge": -0.98, "hydrogen_bonds_accepted": 0}, {"atoms": "Si2–O1", "group": "OH", "length_ang": 1.626, "bond_order": 0.78, "charge": -0.87, "hydrogen_bonds_accepted": 1, "angle_from_the_leaving_atom": 83}, {"atoms": "Si2–O3", "group": "O(Si)", "length_ang": 1.643, "bond_order": 0.69, "charge": -1.0, "hydrogen_bonds_accepted": 1, "angle_from_the_leaving_atom": 81}, {"atoms": "Si2–O5", "group": "O(Si)", "length_ang": 1.618, "bond_order": 0.73, "charge": -1.01, "hydrogen_bonds_accepted": 0, "angle_from_the_leaving_atom": 80}, {"atoms": "Si2–F9", "group": "F", "length_ang": 1.644, "bond_order": 0.57, "charge": -0.6, "hydrogen_bonds_accepted": 0, "angle_from_the_leaving_atom": 180}]}, {"point": "the products' complex", "molecules": "Si₃H₇O₃F + SiH₆N⁺ + 4 H₂O", "free_energy_at_25_C_kJ_per_mol": {"ωB97M-V": -57.6, "PBE0-D3(BJ)": -54.6, "r²SCAN-D4": -52.7, "LC-ωPBE-D3(BJ)": -52.8, "ωB97M-V in C-PCM": -64.3}, "energy_without_thermal_terms_by_ωB97M-V_kJ_per_mol": -127.7, "centre": "Si2", "centre's_charge": 2.0, "centre's_neighbours": [{"atoms": "Si2–N7", "group": "NH₃(Si), which leaves", "length_ang": 3.705, "bond_order": 0, "charge": -0.79, "hydrogen_bonds_accepted": 0}, {"atoms": "Si2–O1", "group": "OH", "length_ang": 1.614, "bond_order": 0.79, "charge": -0.92, "hydrogen_bonds_accepted": 1}, {"atoms": "Si2–O3", "group": "O(Si)", "length_ang": 1.607, "bond_order": 0.75, "charge": -1.02, "hydrogen_bonds_accepted": 0}, {"atoms": "Si2–O5", "group": "O(Si)", "length_ang": 1.61, "bond_order": 0.74, "charge": -1.02, "hydrogen_bonds_accepted": 0}, {"atoms": "Si2–F9", "group": "F", "length_ang": 1.607, "bond_order": 0.63, "charge": -0.58, "hydrogen_bonds_accepted": 0}]}], "barrier": {"at_25_C_kJ_per_mol": {"ωB97M-V": 27.4, "PBE0-D3(BJ)": 35.0, "r²SCAN-D4": 29.6, "LC-ωPBE-D3(BJ)": 32.1, "ωB97M-V in C-PCM": 23.1}, "range_over_the_methods_kJ_per_mol": 11.9, "that_range_as_percent_of_ωB97M-V's_barrier": 43, "by_ωB97M-V_it_runs": "from the separate reactants to saddle 1", "its_parts_by_ωB97M-V_kJ_per_mol": {"energy_in_a_vacuum": -119.7, "the_continuum": 72.7, "zero_point_energy": 15.4, "thermal_enthalpy": -1.1, "minus_T_times_entropy": 60.2}, "the_same_rise_by_the_structures'_B3LYP-D4_kJ_per_mol": 33.2}, "rates": [{"celsius": 25, "barrier_by_ωB97M-V_kJ_per_mol": 27.4, "log10_of_the_rate_per_second_with_1_mol_per_L_of_etchant_with_its_parts_together": {"ωB97M-V": 8.0, "PBE0-D3(BJ)": 6.7, "r²SCAN-D4": 7.6, "LC-ωPBE-D3(BJ)": 7.2, "ωB97M-V in C-PCM": 8.7}}, {"celsius": 80, "barrier_by_ωB97M-V_kJ_per_mol": 38.4, "log10_of_the_rate_per_second_with_1_mol_per_L_of_etchant_with_its_parts_together": {"ωB97M-V": 7.2, "PBE0-D3(BJ)": 6.1, "r²SCAN-D4": 6.9, "LC-ωPBE-D3(BJ)": 6.5, "ωB97M-V in C-PCM": 7.8}}], "net_reaction": {"about": "That bond's reaction with the neutral reagent, between separate molecules in the continuum with no explicit water, each at 1 mol/L but for water, which is pure. Against eight measured equilibria, ωB97M-V's net reactions are 28 kJ/mol (109%) too favourable for the four in which HF replaces a borate's OH, and 6 (47%) off on average for the rest. Against the NBS tables (Wagman et al., J. Phys. Chem. Ref. Data 11, Suppl. 2, 1982), ωB97M-V in SMD hydrates a lone HF 14 kJ/mol (43%) too weakly, and a water 4 kJ/mol (16%) too strongly, which by itself makes the side with HF too high.", "smiles": "F + O[Si](N[SiH3])(O[SiH3])O[SiH3] >> N[SiH3] + O[Si](F)(O[SiH3])O[SiH3]", "free_energy_at_25_C_kJ_per_mol": {"ωB97M-V": -66.9, "PBE0-D3(BJ)": -62.2, "r²SCAN-D4": -71.9, "LC-ωPBE-D3(BJ)": -60.1, "CCSD(T)": -67.8, "ωB97M-V in C-PCM": -69.2}, "energy_without_thermal_terms_by_ωB97M-V_kJ_per_mol": -57.8}, "other_saddles_or_held_points": {"about": "These are the structures' own B3LYP-D4 energies, with no thermal terms, above the reactants' complex. None is on the paths above.", "list": [{"between": ["intermediate 1", "an adduct"], "is_a_saddle": true, "energy_kJ_per_mol": 0.4, "changing_bonds_ang": ["O–H 1.14", "O–H 1.28"]}, {"between": ["the products' complex", "an adduct"], "is_a_saddle": true, "energy_kJ_per_mol": 25.4, "changing_bonds_ang": ["O–H 1.44", "Si–N 2.42", "O–H 1.05"]}, {"between": ["the reactants' complex", "an adduct"], "is_a_saddle": true, "energy_kJ_per_mol": 43.8, "changing_bonds_ang": ["Si–F 2.15", "F–H 1.20", "O–H 1.15"]}]}, "starts_in_the_search": 9943, "series": ["Si(OH)–NHSiH₃, with NHSiH₃ or OSiH₃ on the centre, in which what changes is the number of OSiH₃ groups on the centre", "Si(OSiH₃)₂(OH)–NHSiH₃ with each etchant"], "structures_ang": {"the separate cluster": ["O -2.642 -0.299 -0.688", "Si -1.043 -0.126 -0.378", "N -0.275 1.007 -1.388", "Si 0.816 2.270 -0.908", "O -0.769 0.400 1.140", "Si -0.181 0.034 2.635", "O -0.471 -1.644 -0.534", "Si 0.899 -2.505 -0.849", "H -3.190 0.500 -0.712", "H -0.459 0.936 -2.390", "H 0.129 3.364 -0.174", "H 1.883 1.741 -0.023", "H 1.424 2.828 -2.140", "H 0.655 1.166 3.096", "H 0.636 -1.202 2.563", "H -1.313 -0.168 3.570", "H 1.018 -2.733 -2.309", "H 0.794 -3.804 -0.147", "H 2.089 -1.764 -0.366"], "the reactants' complex": ["O -2.222 0.372 0.125", "Si -0.735 0.982 0.135", "O -0.764 2.466 0.747", "Si -0.538 4.105 0.681", "O 0.049 0.881 -1.254", "Si 0.437 1.017 -2.853", "N 0.267 0.023 1.305", "Si 0.449 0.634 3.021", "F -0.331 -2.208 -2.589", "O 2.745 -0.500 0.033", "O -0.660 -2.636 1.126", "O -2.444 -2.064 -0.894", "O 1.237 -2.644 -0.837", "H -2.384 -0.527 -0.282", "H -1.864 4.761 0.654", "H 0.212 4.508 1.890", "H 0.228 4.440 -0.541", "H 1.594 0.138 -3.125", "H -0.725 0.639 -3.685", "H 0.805 2.427 -3.119", "H 1.225 -0.099 0.890", "H 1.109 -0.460 3.759", "H -0.912 0.904 3.518", "H 1.284 1.845 2.946", "H 0.383 -2.374 -1.846", "H 3.091 0.156 -0.593", "H -0.109 -0.961 1.338", "H 3.504 -0.761 0.579", "H -1.451 -2.612 0.541", "H -0.856 -3.256 1.845", "H -3.289 -2.416 -1.213", "H -1.802 -2.150 -1.635", "H 0.652 -2.755 -0.047", "H 1.816 -1.873 -0.622"], "saddle 1": ["O 0.696 -1.229 0.231", "Si 1.066 0.340 0.264", "O 0.507 1.238 1.479", "Si -0.849 1.951 2.116", "O 1.316 1.046 -1.161", "Si 0.574 1.866 -2.395", "N 2.840 0.278 0.818", "Si 3.544 1.864 1.429", "F -1.242 0.666 -0.436", "O -1.307 -2.185 1.587", "O -2.161 -1.026 -1.782", "O 0.054 -2.383 -2.228", "O -3.497 -2.620 -0.081", "H 0.603 -2.040 -2.950", "H -1.888 0.936 2.394", "H -0.407 2.560 3.393", "H -1.358 3.010 1.220", "H -0.287 0.958 -3.182", "H -0.200 3.010 -1.869", "H 1.670 2.367 -3.256", "H 3.418 -0.085 0.046", "H 3.116 1.984 2.832", "H 5.008 1.731 1.298", "H 3.000 2.923 0.561", "H -1.725 -0.184 -1.106", "H -0.106 -1.583 0.738", "H 2.931 -0.433 1.559", "H -2.109 -2.347 1.038", "H -3.643 -3.537 -0.367", "H -1.364 -1.572 -2.063", "H -1.588 -1.541 2.257", "H 0.462 -2.038 -1.403", "H -2.712 -1.622 -1.204", "H -4.364 -2.306 0.224"], "intermediate 1": ["O -0.865 -2.069 0.305", "Si -0.221 -0.865 1.264", "O -0.923 0.649 1.260", "Si -1.626 1.507 2.504", "O 1.224 -1.041 2.048", "Si 1.757 -1.452 3.554", "N 0.838 -0.337 -0.308", "Si 2.165 0.852 0.019", "F -1.122 -1.369 2.624", "O 1.115 0.609 -3.949", "O -1.666 1.964 -1.110", "O -1.341 0.428 -3.138", "O -1.665 -1.952 -2.298", "H -1.498 -2.648 0.758", "H -0.775 1.440 3.713", "H -1.721 2.907 2.032", "H -2.981 0.992 2.803", "H 1.371 -2.845 3.884", "H 3.234 -1.341 3.532", "H 1.208 -0.530 4.576", "H 1.251 -1.196 -0.692", "H 1.751 1.746 1.113", "H 2.358 1.623 -1.231", "H 3.380 0.084 0.345", "H 1.189 0.885 -4.877", "H 1.626 1.267 -3.450", "H 0.222 0.002 -1.054", "H -1.462 -0.544 -2.803", "H -1.378 1.508 -0.289", "H -1.113 2.760 -1.169", "H -0.380 0.525 -3.460", "H -1.467 1.056 -2.334", "H -1.342 -2.025 -1.365", "H -1.140 -2.589 -2.807"], "saddle 2": ["O -0.183 -1.481 -0.791", "Si -0.028 -0.977 0.747", "O -0.899 0.342 1.196", "Si -1.530 0.890 2.639", "O 1.360 -1.203 1.546", "Si 2.240 -1.954 2.718", "N 1.391 0.817 -0.296", "Si 2.283 1.687 0.943", "F -0.953 -2.151 1.433", "O 0.569 -0.306 -3.185", "O -1.885 1.991 -0.882", "O -1.925 0.496 -2.943", "O -2.721 -1.687 -1.877", "H 0.222 -1.012 -1.554", "H -2.908 0.370 2.800", "H -0.676 0.420 3.754", "H -1.547 2.366 2.575", "H 2.521 -0.979 3.796", "H 1.489 -3.108 3.266", "H 3.511 -2.419 2.117", "H 2.010 0.350 -0.963", "H 3.475 0.886 1.297", "H 1.423 1.881 2.131", "H 2.723 3.026 0.470", "H 0.729 -0.956 -3.889", "H 1.258 0.370 -3.292", "H 0.761 1.407 -0.845", "H -0.964 0.263 -3.139", "H -1.504 1.440 -0.165", "H -1.289 2.752 -0.968", "H -1.905 1.144 -2.135", "H -2.335 -0.381 -2.587", "H -1.857 -1.852 -1.434", "H -2.855 -2.433 -2.483"], "the products' complex": ["O -0.864 -0.513 1.726", "Si -2.049 -1.023 0.757", "O -1.745 -2.450 0.083", "Si -0.909 -3.503 -0.875", "O -2.372 0.116 -0.334", "Si -2.861 0.583 -1.842", "N 0.430 1.718 0.504", "Si -0.407 3.334 0.514", "F -3.375 -1.209 1.645", "O 3.153 1.661 1.372", "O 0.924 0.148 -1.851", "O 1.292 -1.895 2.032", "O 2.775 -0.811 0.059", "H -0.049 1.005 1.096", "H -0.283 -2.755 -1.992", "H 0.135 -4.167 -0.063", "H -1.865 -4.502 -1.402", "H -4.289 0.969 -1.788", "H -2.670 -0.542 -2.787", "H -2.035 1.740 -2.252", "H 0.498 1.278 -0.439", "H 0.273 4.151 -0.508", "H -0.227 3.867 1.877", "H -1.822 3.084 0.192", "H 3.775 2.325 1.032", "H 1.859 -1.572 1.278", "H 3.307 1.637 2.330", "H 1.182 -2.848 1.890", "H 0.363 -0.568 -2.191", "H 1.303 0.566 -2.641", "H -0.046 -1.099 1.879", "H 1.413 1.779 0.857", "H 2.164 -0.534 -0.658", "H 3.022 0.029 0.501"]}, "run_times": ["search by a learned potential (OrbMol-v2) plus a model of solvation (34 atoms): 672 s on 32 vCPUs (AMD EPYC).", "convergence of saddles, with the descents to their ends, by B3LYP-D4 in C-PCM water, in PySCF, 5 runs (34 atoms): 814 to 1,446 s each on 16 vCPUs (AMD EPYC).", "relaxation of the lowest candidates by B3LYP-D4 in C-PCM water, in PySCF, 3 runs (34 atoms): 664 to 1,022 s each on 16 vCPUs (AMD EPYC, Intel Xeon).", "vibrations by B3LYP-D4 in C-PCM water, in PySCF, 5 runs (34 atoms): 824 to 1,826 s each on 32 vCPUs (AMD EPYC, Intel Xeon).", "def2-TZVPD single points in PySCF, in four functionals in SMD water, and in ωB97M-V also in C-PCM and a vacuum, 8 runs (34 atoms): 772 to 1,543 s each on 8 vCPUs (AMD EPYC, Intel Xeon).", "search by a learned potential (OrbMol-v2) plus a model of solvation, 3 runs (14 to 19 atoms): 109 to 392 s each on 16 vCPUs (AMD EPYC, Intel Xeon).", "relaxation of the lowest candidates by B3LYP-D4 in C-PCM water, in PySCF (19 atoms): 233 s on 8 vCPUs (Intel Xeon).", "vibrations by B3LYP-D4 in C-PCM water, in PySCF, 2 runs (14 to 19 atoms): 130 to 247 s each on 16 vCPUs (AMD EPYC).", "relaxation of the lowest candidates by B3LYP-D4 in C-PCM water, in PySCF, 4 runs (2 to 15 atoms): 12 to 327 s each on 4 vCPUs (AMD EPYC, Intel Xeon).", "vibrations by B3LYP-D4 in C-PCM water, in PySCF, 3 runs (2 to 15 atoms): 7 to 311 s each on 4 vCPUs (AMD EPYC).", "search by a learned potential (OrbMol-v2) plus a model of solvation, 2 runs (2 to 7 atoms): 11 to 22 s each on 4 vCPUs (AMD EPYC).", "def2-TZVPD single points in PySCF, in four functionals in SMD water, and in ωB97M-V also in C-PCM and a vacuum, 5 runs (2 to 19 atoms): 11 to 361 s each on 4 vCPUs (AMD EPYC)."]}